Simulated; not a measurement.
{"formula": "LaMnGa3", "space_group": "I-4m2", "property": "relaxed structure and formation energy", "method": {"name": "r²SCAN", "program": "dft", "known_error": "On magnetic metals in our tests, it missed measured formation enthalpies by 0.08 eV per atom and volumes by 2% on average. Its competing phases and elements may have used any of our builds. Put on one zero, their energies agreed within 0.13 meV per atom in nine of ten, but about one magnetic run in fifty ended in another state."}, "notes": ["A learned potential took the relaxation's first steps, and DFT finished it. No distortion of lower symmetry was looked for, except any that an order of spins or orbitals brings, so the crystal may be unstable against one.", "The hull is built from a list of measured and predicted phases of these elements, in the same method. Most of those were relaxed by a learned potential and then loosely by DFT, which in a few left the potential's cell as it was.", "In our tests the cohesive energies of 22 transition metals missed by 0.4 eV per atom on average, and a compound carries its elements' errors in proportion.", "The states at the Fermi level are averaged over about 0.1 eV.", "A label such as Ga1 counts that element's sites, in the structure's order.", "Our list of phases has no other structure of this formula, so none was compared.", "r²SCAN can give a metal moments that are too large, or that the real one lacks, and can choose the wrong order."], "structure": {"cell": {"a": 4.268, "c": 10.99}, "sites": [["La", "2a", 0, 0, 0], ["Mn", "2c", 0, 0.5, 0.25], ["Ga", "2d", 0, 0.5, 0.75], ["Ga", "4e", 0, 0, 0.3848]], "relaxed_in": "r²SCAN", "before_relaxation": {"source": "a calculated one from the Alexandria database", "space_group": "I-4m2", "cell": {"a": 4.25, "c": 11.074}, "sites": [["La", "2a", 0, 0, 0], ["Mn", "2c", 0, 0.5, 0.25], ["Ga", "2d", 0, 0.5, 0.75], ["Ga", "4e", 0, 0, 0.3845]]}}, "values": {"formation_energy_eV_per_atom": -0.578, "energy_above_hull_meV_per_atom": 7, "cohesive_energy_eV_per_atom": 3.71, "band_gap_eV": 0.0, "states_at_fermi_level_per_eV_per_atom": 0.36, "unenhanced_sommerfeld_coefficient_mJ_per_K2_per_mol_of_atoms": 0.86, "density_g_per_cm3": 6.69, "volume_Å3_per_atom": 20.02, "magnetic_order": "ferromagnetic", "kind_of_order_is_decided_in_this_method": true, "net_moment_μB_per_formula_unit": 3.93, "dimensions_of_bonding": 3, "is_polar": false, "nearest_neighbours_Å": {"Ga–Ga": 2.53, "Mn–Ga": 2.6, "La–Ga": 3.27}, "neighbours": {"La": "12 Ga (8 at 3.27 and 4 at 3.48 Å) and 4 Mn at 3.48 Å", "Mn": "8 Ga (4 at 2.60 and 4 at 3.02 Å) and 4 La at 3.48 Å [distorted cuboctahedron]", "Ga1": "4 Ga at 2.60 Å, 4 Mn at 3.02 Å and 4 La at 3.48 Å [distorted cuboctahedron]", "Ga2": "3 Ga (1 at 2.53 and 2 at 2.60 Å), 2 Mn at 2.60 Å and 4 La at 3.27 Å"}, "lowest_mixture_of_other_formulas": [{"formula": "LaGa2", "space_group": "P6/mmm", "share_of_atoms": 0.6, "formation_energy_eV_per_atom": -0.819, "structure_is_from": "the Materials Project"}, {"formula": "MnGa", "space_group": "P4/mmm", "share_of_atoms": 0.4, "formation_energy_eV_per_atom": -0.236, "structure_is_from": "the Materials Project"}], "energy_above_that_mixture_meV_per_atom": 7}, "notes_on_the_results": {"notes": ["The formation energy is relative to double hcp La, antiferromagnetic δ-Mn (lower in r²SCAN than its usual form) and α-Ga."]}, "run_times": {"relaxation_and_ground_state": ["The learned potential PET-OMat, first guess at the structure, which DFT may not use (5 atoms): 16 s on 4 vCPUs (AMD EPYC).", "r²SCAN single point, 5 runs (spin-polarised): from 8 s (5 atoms, 128 k-points) to 24 s (5 atoms, 864 k-points) on 4 vCPUs (AMD EPYC), summing to 75 s.", "r²SCAN single point, 5 runs (spin-polarised): from 10 s (10 atoms, 256 k-points, light settings) to 31 s (20 atoms, 256 k-points) on 16 vCPUs (AMD EPYC), summing to 81 s.", "r²SCAN relaxation (5 atoms, 400 k-points, spin-polarised, 5 steps): 22 s on 4 vCPUs (AMD EPYC).", "r²SCAN relaxation, 3 runs (spin-polarised): from 11 s (5 atoms, 864 k-points, 3 steps) to 24 s (20 atoms, 98 k-points, 4 steps) on 16 vCPUs (AMD EPYC), summing to 50 s.", "r²SCAN single point with band energies (5 atoms, 864 k-points, bands at 199 k-points, spin-polarised): 14 s on 16 vCPUs (AMD EPYC).", "Together these used 46 vCPU-minutes."]}}